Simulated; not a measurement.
{"formula": "RbZnScBr6", "space_group": "P312", "property": "effective masses", "method": {"name": "r²SCAN+rVV10 without spin–orbit coupling or phonons, as the bare bands' conductivity masses, averaged over each edge's carriers at 300 K", "program": "The DFT code and BoltzTraP2 26.3.1", "known_error": "We have no test on bands as narrow as its holes', whose masses depend strongly on the functional, and whose real carriers often hop as small polarons, while in our tests the electrons' masses of 12 semiconductors were 8% off HSE06's."}, "notes": ["A carrier's mass is the harmonic mean over directions.", "The distance to the next band is the least at one k-point, among the states within 0.1 eV of the edge.", "Values are capped at 50 mₑ. A heavier mass is only rough, and the interpolation's noise can make it far too light.", "Coordinates of k are in the reciprocal axes of the conventional cell.", "The remaining notes are on the crystal's structure and ground state.", "The gap of a halide in r²SCAN+rVV10 is typically 25 to 35% too narrow, by our tests."], "structure": {"cell": {"a": 6.784, "c": 7.548}, "sites": [["Rb", "1a", 0, 0, 0], ["Zn", "1d", "1/3", "2/3", 0.5], ["Sc", "1f", "2/3", "1/3", 0.5], ["Br", "6l", 0.0038, 0.3704, 0.2994]], "relaxed_in": "r²SCAN+rVV10", "starting_structure": "a calculated one from the Alexandria database"}, "values": {"electron_mass_mₑ": 2.2, "electron_masses_by_direction_mₑ": {"in the ab plane": 1.5, "along c": 18}, "electron_density_of_states_mass_mₑ": 2.3, "effective_density_of_conduction_states_at_300_K_per_cm3": 8.8e+19, "conduction_bottom_at": "Γ", "distance_to_the_next_conduction_band_eV": 0.37, "hole_mass_mₑ": 3.7, "hole_masses_by_direction_mₑ": {"in the ab plane": 2.5, "along c": "over 50"}, "hole_density_of_states_mass_mₑ": 8.1, "effective_density_of_valence_states_at_300_K_per_cm3": 5.8e+20, "valence_top_at": "near k = (0, 0, 0.29)", "distance_to_the_next_valence_band_eV": 0.0}, "ground_state": {"method": "r²SCAN+rVV10", "program": "dft", "energy_above_hull_meV_per_atom": 52, "magnetic_order": "none"}, "notes_on_the_results": {"notes": ["The valence band comes within 0.02 eV of its top at Γ too.", "Holes, whose edge lies at a point near k = (0, 0, 0.29): 2.50 mₑ in the ab plane and 120 along c, with a harmonic mean of 3.71. Their band comes within 0.02 eV of that edge at Γ, where the gap counts as direct. Their density-of-states mass, with all bands and valleys, is 8.12 mₑ. At the edge's own wavevector, the next band lies 0.01 eV lower. Among the states within 0.1 eV of the edge, that vertical distance falls to zero."]}, "run_times": {"this_property": ["r²SCAN+rVV10 single point with band energies, 2 runs (9 atoms, 48 k-points): 10 s (bands at 1 k-point) and 20 s (bands at 33 k-points) on 4 vCPUs (Intel Xeon).", "r²SCAN+rVV10 single point with band energies, 4 runs (9 atoms, 48 k-points): from 12 s (bands at 257 k-points) to 24 s (bands at 320 k-points) on 16 vCPUs (Intel Xeon), summing to 66 s.", "BoltzTraP2, band interpolation and Boltzmann transport (9 atoms, 8 bands, 421 irreducible k-points): 5 s on 4 vCPUs (Intel Xeon).", "Together these used 20 vCPU-minutes."]}}